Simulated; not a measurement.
{"formula": "Ca4Ag3Bi8", "space_group": "P-4m2", "property": "electric field gradients and quadrupole couplings", "method": {"name": "r²SCAN+rVV10", "program": "dft", "known_error": "In our tests on 74 crystals, 83 quadrupole couplings of various elements lay typically 10% from the measured ones, and within 25% four times in five, though small ones can be far off."}, "notes": ["The gradients are for atoms at rest. Vzz is the tensor's principal value of largest size. A coupling is the size of eQVzz/h, for the isotope's tabulated quadrupole moment Q (Stone, IAEA, INDC(NDS)-0833, 2021, and for Bi arXiv:2503.19488). A site's number counts its element's sites in the structure's order. The gradients are calculated with harder PAW data than usual, which can change the gradients at elements other than Bi by about a tenth.", "Spin–orbit coupling is left out, which can move the gradients at and beside Bi. In our tests it moved some heavy elements' by next to nothing, and Bi's in Bi₂Se₃ by over half."], "caution": "Some of these results are doubtful; see the notes after them.", "structure": {"cell": {"a": 4.62, "c": 19.624}, "sites": [["Ca", "2g", 0, 0.5, 0.1223], ["Ca", "2g", 0, 0.5, 0.6112], ["Ag", "1a", 0, 0, 0], ["Ag", "1b", 0.5, 0.5, 0], ["Ag", "1c", 0.5, 0.5, 0.5], ["Bi", "2e", 0, 0, 0.2578], ["Bi", "2f", 0.5, 0.5, 0.2549], ["Bi", "2g", 0, 0.5, 0.417], ["Bi", "2g", 0, 0.5, 0.9065]], "relaxed_in": "r²SCAN+rVV10", "starting_structure": "a calculated one from the Alexandria database"}, "values": {"sites": {"Ca1": {"Vzz_1e21_V_per_m2": 0.21, "asymmetry": 0.4, "isotope": "43Ca", "quadrupole_coupling_size_MHz": 0.205, "highest_NQR_line_MHz": 0.043}, "Ca2": {"Vzz_1e21_V_per_m2": 0.52, "asymmetry": 0.74, "isotope": "43Ca", "quadrupole_coupling_size_MHz": 0.51, "highest_NQR_line_MHz": 0.103}, "Ag1": {"Vzz_1e21_V_per_m2": 0.51, "asymmetry": 0.0}, "Ag2": {"Vzz_1e21_V_per_m2": 0.18, "asymmetry": 0.0}, "Ag3": {"Vzz_1e21_V_per_m2": 1.41, "asymmetry": 0.0}, "Bi1": {"Vzz_1e21_V_per_m2": -41.5, "asymmetry": 0.17, "Vzz_axis": "along c", "isotope": "209Bi", "quadrupole_coupling_size_MHz": 424, "highest_NQR_line_MHz": 70.5}, "Bi2": {"Vzz_1e21_V_per_m2": -53.8, "asymmetry": 0.02, "Vzz_axis": "along c", "isotope": "209Bi", "quadrupole_coupling_size_MHz": 549, "highest_NQR_line_MHz": 91.5}, "Bi3": {"Vzz_1e21_V_per_m2": 54.6, "asymmetry": 0.29, "Vzz_axis": "along c", "isotope": "209Bi", "quadrupole_coupling_size_MHz": 557, "highest_NQR_line_MHz": 92.2}, "Bi4": {"Vzz_1e21_V_per_m2": 45.5, "asymmetry": 0.01, "Vzz_axis": "along c", "isotope": "209Bi", "quadrupole_coupling_size_MHz": 464, "highest_NQR_line_MHz": 77.4}}}, "ground_state": {"method": "r²SCAN+rVV10", "program": "dft", "energy_above_hull_meV_per_atom": 85, "magnetic_order": "none"}, "notes_on_the_results": {"notes": ["By Löwdin's projections, Bi2's p orbital along the axis of Vzz holds 1.31 electrons, and the two across it 1.01 each on average; Bi3's p orbital along the axis of Vzz holds 1.09 electrons, and the two across it 1.32 each on average; Bi4's p orbital along the axis of Vzz holds 1.15 electrons, and the two across it 1.33 each on average. These counts move charge from anions to cations, so they compare only between sites with like neighbours, and to about 0.03 electron. In our tests such counts followed large changes of a gradient, but not always those of about 10%.", "At Ca1, Ca2, Ag1, Ag2 and Ag3, a coarser mesh of k-points may change the gradient by up to a quarter, or by 0.04 × 10²¹ V/m² where it is small."]}, "run_times": {"this_property": ["r²SCAN+rVV10 single point with electric field gradients, 2 runs (15 atoms, 800 eV cutoff): 63 s (484 k-points) and 80 s (256 k-points) on 16 vCPUs.", "r²SCAN+rVV10 single point (15 atoms, 256 k-points): 58 s on 16 vCPUs (Intel Xeon).", "Together these used 54 vCPU-minutes."]}}